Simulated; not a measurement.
{"material": "amorphous SiO₂/largely crystalline HfO₂ with an oxide layer of 75% Sr and 25% Ge", "family": "dipole layers between amorphous silica and largely crystalline hafnia", "design": {"dopant": "Ge", "codopant": "Sr", "share": 75}, "added_cations_1e14_per_cm2": {"Ge": 1.81, "Sr": 5.44}, "method": "Learned potentials made this structure. NEP89 quenched the two films, and PET-MAD relaxed them, and then, with every mass set to 25 u, melted the middle of the stack at 5000 K, held it at 3200 K for 4.5 ps, cooled it to 1400 K in 9 ps and then to 100 K, and relaxed it. r²SCAN at 500 eV (PAW, Γ point, dipole correction) then relaxed it for up to 12 steps, towards 0.12 eV/Å. Atoms tagged 0 stayed where the potentials put them, and those tagged 2 moved as one body. The undoped stacks' and crystalline oxides' values were calculated beforehand in the DFT code, with the same PAW files. A threshold shift is the vacuum step of a blank, which is the same stack with a layer of HfO₂, less this stack's.", "check_against_measurements": "This method missed its check: for six elements, differences between mean shifts were 0.32 V off, where 0.25 was allowed and predicting no change gives 0.44. That supports a large change's direction, and not its size. The other quantities are unchecked. No measured shift was compared for Ge. Measured with Sr alone, in other stacks: the most negative of five caps of unknown dose (Kirsch et al., Applied Physics Letters, 2008), whose shifts were 0.25 to 0.6 V in size (Sivasubramani et al., VLSI Symposium 2007).", "limits": "There is no silicon channel, gate metal or fixed charge, and the layer was put at the interface by hand. The potentials have no explicit long-range electrostatics. PET-MAD's energies favour large dipoles more than r²SCAN's do, so it probably exaggerates differences between layers. The slab's free faces can set its gap. The melt's height is fixed by an assumed volume for each oxide, which the added thickness mostly repeats.", "note": "This is one small glass. Its step scatters from glass to glass by 0.6 to 1.2 V, depending on the layer, so only the mean of many is a prediction. A state's shares are as the DFT code divides it among the atoms, and another division would give other shares.", "zero_of_the_shifts": "The blank only adds HfO₂ to HfO₂, which should shift nothing, yet its vacuum step lies 0.26 ± 0.05 V from that of the stack with no layer, for an unknown cause. So the zero of these shifts is unsure by about that much, and those from the blank were mostly more negative than the measured ones.", "threshold_shift_of_all_cells_V": {"mean": -0.923, "standard_error": 0.083, "cells": 128, "mean_from_the_stack_with_no_layer": -0.659}, "r2SCAN": {"vacuum_step_hafnia_less_silica_eV": -1.205, "slab_gap_eV": 3.392, "highest_filled_state_shares": {"O": 0.94, "Si": 0.0, "Hf": 0.02, "Sr": 0.03, "Ge": 0.0}, "lowest_empty_state_shares": {"O": 0.39, "Si": 0.0, "Hf": 0.6, "Sr": 0.0, "Ge": 0.0}, "threshold_shift_V": 0.059, "largest_force_left_eV_per_angstrom": 0.102, "dopants": {"Ge": {"effective_coordination_number": 3.95, "oxygen_bond_angstrom": 1.761, "share_of_its_oxygens_on_Si": 0.0, "share_of_its_oxygens_on_Hf": 1.0}, "Sr": {"effective_coordination_number": 4.77, "oxygen_bond_angstrom": 2.518, "share_of_its_oxygens_on_Si": 0.42, "share_of_its_oxygens_on_Hf": 0.74}}, "Si_O_Si_bridges": 43, "oxygens_on_one_Si": 10, "O_O_bonds": 0}, "structure_from_the_learned_potentials": {"cell_angstrom": [10.5, 10.5, 29.0], "elements": "O O O O O O O O O Si O O Si Si O Si Si Si O O O O O O O Si O O O O O Si O O O O O O O O O O Si Si Si O Si O O O Si O O O Si Si O O Si Si Si O Si O Si Si O O Si O Si Si O Hf O O Hf Hf Hf O O Hf Hf O O O O Hf O O O O Hf Hf Hf Hf Hf O O O O Hf Hf O O O Hf O Hf O O O Hf Hf O O Hf O O Hf O Hf O O O Hf Hf O O O O O O Hf O O O O O O O O O O O Sr Ge O Sr Sr O Sr O Sr O O O O Sr O Ge O", "tags": "011011101101010001010010001001110010000111001101111111010001000001001111211122121221111211221111112221122222122211212222221212211111221222121111111111111111111111", "positions_angstrom": [[2.528, 2.356, 7.7], [2.952, 8.087, 10.902], [9.382, 0.56, 10.4], [9.384, 2.866, 5.427], [1.764, 4.428, 11.1], [0.407, 2.6, 12.585], [10.041, 5.269, 12.244], [5.701, 1.542, 8.085], [4.42, 1.987, 10.294], [1.728, 7.952, 9.857], [9.777, 0.232, 5.696], [0.906, 6.795, 10.622], [1.121, 2.605, 8.474], [1.963, 10.469, 16.423], [4.651, 5.591, 5.157], [5.046, 5.304, 8.311], [5.757, 1.38, 6.472], [9.958, 9.741, 9.668], [10.267, 6.33, 7.512], [8.144, 1.509, 12.585], [6.161, 8.542, 7.814], [0.676, 4.146, 8.317], [5.073, 8.321, 12.296], [8.3, 8.687, 6.145], [2.06, 7.514, 8.298], [2.782, 2.344, 6.081], [3.656, 0.006, 11.897], [6.246, 7.569, 5.372], [6.214, 5.723, 7.279], [9.325, 8.458, 10.391], [1.046, 9.434, 9.773], [8.678, 5.436, 11.374], [2.756, 3.814, 5.393], [6.211, 10.37, 5.998], [7.016, 1.766, 10.263], [10.495, 1.789, 7.632], [9.468, 9.701, 8.151], [2.093, 6.323, 5.988], [4.251, 1.66, 5.859], [4.844, 9.3, 9.804], [1.279, 2.136, 10.009], [6.88, 7.585, 10.016], [6.706, 8.83, 6.318], [8.045, 3.649, 6.013], [4.166, 9.109, 11.27], [7.312, 5.932, 16.0], [3.29, 5.213, 5.976], [8.129, 6.896, 11.971], [5.392, 1.78, 12.774], [4.729, 6.625, 9.208], [4.142, 1.567, 11.827], [5.601, 4.006, 9.173], [7.405, 9.732, 11.504], [7.572, 4.344, 11.783], [1.117, 7.121, 7.026], [7.959, 0.776, 11.187], [1.428, 1.684, 5.432], [7.371, 4.934, 5.185], [9.78, 4.975, 8.278], [1.48, 2.851, 11.464], [6.162, 5.963, 5.674], [6.855, 2.518, 6.037], [9.676, 9.382, 6.58], [8.59, 4.231, 7.453], [10.389, 1.69, 6.0], [5.608, 8.022, 9.187], [3.717, 4.89, 7.506], [0.492, 8.458, 6.335], [7.895, 8.222, 11.069], [9.114, 5.289, 9.767], [5.733, 2.372, 9.449], [1.044, 5.707, 11.832], [3.545, 9.099, 23.843], [5.466, 1.796, 19.792], [0.153, 0.372, 20.099], [8.106, 3.243, 14.748], [1.796, 2.698, 23.413], [1.797, 7.948, 23.41], [5.152, 5.231, 15.612], [7.048, 6.658, 23.779], [5.236, 0.652, 18.163], [3.545, 5.284, 22.312], [5.296, 7.947, 23.411], [4.501, 6.966, 14.86], [3.354, 4.505, 15.877], [1.978, 0.476, 18.057], [1.374, 5.592, 17.917], [0.05, 0.034, 22.312], [9.069, 4.862, 18.192], [0.773, 9.367, 16.542], [0.044, 3.849, 23.836], [5.295, 9.414, 22.023], [1.992, 1.727, 19.735], [3.944, 9.616, 18.535], [5.301, 6.488, 19.635], [0.2, 9.496, 18.544], [7.421, 0.166, 16.628], [7.002, 5.55, 20.232], [0.047, 6.66, 23.779], [3.548, 1.409, 23.785], [1.797, 4.163, 22.021], [6.914, 3.089, 13.181], [7.974, 3.808, 16.63], [8.798, 9.418, 22.019], [1.798, 1.436, 21.831], [8.8, 6.689, 21.825], [8.796, 2.696, 23.406], [0.047, 9.101, 23.837], [8.56, 1.36, 19.543], [7.043, 3.847, 23.832], [5.293, 1.435, 21.825], [7.047, 1.408, 23.776], [8.825, 6.288, 19.675], [1.667, 6.606, 19.663], [5.296, 6.686, 21.827], [8.623, 10.212, 15.303], [5.294, 2.697, 23.406], [8.796, 4.166, 22.018], [8.802, 1.438, 21.823], [0.046, 5.283, 22.311], [1.799, 6.685, 21.827], [7.046, 0.031, 22.31], [2.283, 8.272, 18.693], [3.546, 3.85, 23.838], [6.032, 3.724, 16.802], [7.045, 5.283, 22.311], [3.546, 0.032, 22.316], [0.54, 2.899, 18.959], [7.026, 0.303, 20.218], [8.27, 1.985, 17.504], [3.501, 5.742, 20.105], [3.475, 0.186, 20.196], [1.799, 9.412, 22.019], [8.798, 7.95, 23.407], [10.319, 7.768, 19.425], [3.546, 6.658, 23.783], [0.047, 1.408, 23.782], [5.294, 4.164, 22.016], [5.09, 8.386, 19.467], [7.047, 9.099, 23.836], [7.119, 2.792, 19.692], [5.504, 4.406, 13.832], [0.107, 5.387, 20.26], [7.694, 7.398, 18.496], [5.236, 6.408, 17.581], [9.84, 1.39, 14.372], [0.241, 4.236, 17.855], [3.396, 9.654, 16.397], [1.603, 3.75, 14.47], [5.254, 9.406, 14.428], [2.879, 2.469, 12.274], [4.323, 6.09, 12.454], [6.066, 0.954, 15.478], [4.278, 2.138, 16.412], [3.651, 2.718, 19.415], [6.383, 8.829, 16.536], [1.878, 1.213, 15.444], [8.886, 10.183, 18.306], [2.436, 7.067, 16.069], [10.364, 3.743, 16.231], [6.784, 7.235, 17.034], [1.904, 6.004, 13.161]]}, "structure_after_r2SCAN": {"cell_angstrom": [10.5, 10.5, 29.0], "elements": "O O O O O O O O O Si O O Si Si O Si Si Si O O O O O O O Si O O O O O Si O O O O O O O O O O Si Si Si O Si O O O Si O O O Si Si O O Si Si Si O Si O Si Si O O Si O Si Si O Hf O O Hf Hf Hf O O Hf Hf O O O O Hf O O O O Hf Hf Hf Hf Hf O O O O Hf Hf O O O Hf O Hf O O O Hf Hf O O Hf O O Hf O Hf O O O Hf Hf O O O O O O Hf O O O O O O O O O O O Sr Ge O Sr Sr O Sr O Sr O O O O Sr O Ge O", "tags": "011011101101010001010010001001110010000111001101111111010001000001001111211122121221111211221111112221122222122211212222221212211111221222121111111111111111111111", "positions_angstrom": [[2.528, 2.356, 7.7], [2.992, 8.166, 10.896], [9.397, 0.565, 10.385], [9.384, 2.866, 5.427], [1.891, 4.474, 11.25], [0.4, 2.657, 12.586], [10.111, 5.328, 12.261], [5.701, 1.542, 8.085], [4.434, 1.988, 10.313], [1.771, 7.982, 9.856], [9.777, 0.232, 5.696], [0.987, 6.818, 10.647], [1.121, 2.605, 8.474], [2.139, 10.594, 16.384], [4.651, 5.591, 5.157], [5.046, 5.304, 8.311], [5.757, 1.38, 6.472], [9.982, 9.744, 9.663], [10.267, 6.33, 7.512], [8.157, 1.455, 12.588], [6.161, 8.542, 7.814], [0.676, 4.146, 8.317], [5.163, 8.25, 12.277], [8.3, 8.687, 6.145], [2.06, 7.514, 8.298], [2.782, 2.344, 6.081], [3.834, -0.008, 11.979], [6.246, 7.569, 5.372], [6.214, 5.723, 7.279], [9.39, 8.462, 10.423], [1.074, 9.46, 9.752], [8.744, 5.427, 11.39], [2.756, 3.814, 5.393], [6.211, 10.37, 5.998], [7.024, 1.747, 10.251], [10.495, 1.789, 7.632], [9.468, 9.701, 8.151], [2.093, 6.323, 5.988], [4.251, 1.66, 5.859], [4.947, 9.3, 9.836], [1.29, 2.202, 10.024], [6.982, 7.564, 9.95], [6.706, 8.83, 6.318], [8.045, 3.649, 6.013], [4.262, 9.095, 11.289], [7.538, 6.041, 15.942], [3.29, 5.213, 5.976], [8.15, 6.881, 11.968], [5.406, 1.933, 12.805], [4.759, 6.624, 9.225], [4.19, 1.585, 11.856], [5.603, 4.003, 9.172], [7.43, 9.709, 11.484], [7.687, 4.294, 11.807], [1.117, 7.121, 7.026], [7.972, 0.766, 11.169], [1.428, 1.684, 5.432], [7.371, 4.934, 5.185], [9.78, 4.975, 8.278], [1.506, 2.884, 11.494], [6.162, 5.963, 5.674], [6.855, 2.518, 6.037], [9.676, 9.382, 6.58], [8.59, 4.231, 7.453], [10.389, 1.69, 6.0], [5.664, 8.006, 9.196], [3.717, 4.89, 7.506], [0.492, 8.458, 6.335], [7.942, 8.2, 11.055], [9.157, 5.29, 9.779], [5.738, 2.369, 9.451], [1.115, 5.778, 11.896], [3.776, 9.261, 23.81], [5.676, 1.896, 19.74], [0.393, 0.52, 20.069], [8.351, 3.237, 14.732], [2.027, 2.86, 23.38], [2.028, 8.109, 23.378], [5.292, 5.339, 15.665], [7.279, 6.82, 23.747], [5.498, 0.758, 18.083], [3.777, 5.445, 22.28], [5.528, 8.108, 23.379], [4.596, 7.051, 14.873], [3.5, 4.566, 15.804], [2.178, 0.63, 17.996], [1.545, 5.793, 17.859], [0.281, 0.195, 22.279], [9.249, 4.966, 18.213], [0.966, 9.473, 16.503], [0.275, 4.011, 23.804], [5.526, 9.575, 21.991], [2.224, 1.863, 19.688], [4.174, 9.726, 18.457], [5.492, 6.607, 19.628], [0.42, 9.632, 18.533], [7.551, 0.244, 16.65], [7.236, 5.76, 20.188], [0.278, 6.821, 23.746], [3.779, 1.57, 23.753], [2.028, 4.324, 21.988], [7.037, 3.098, 13.265], [8.186, 3.914, 16.584], [9.03, 9.579, 21.987], [2.03, 1.598, 21.798], [9.031, 6.85, 21.792], [9.028, 2.858, 23.373], [0.278, 9.262, 23.804], [8.776, 1.499, 19.509], [7.275, 4.009, 23.8], [5.524, 1.596, 21.792], [7.279, 1.569, 23.744], [9.068, 6.456, 19.64], [1.89, 6.774, 19.621], [5.528, 6.847, 21.795], [8.7, 10.118, 15.331], [5.526, 2.859, 23.374], [9.027, 4.327, 21.985], [9.033, 1.599, 21.791], [0.277, 5.444, 22.278], [2.03, 6.846, 21.795], [7.278, 0.193, 22.278], [2.487, 8.465, 18.694], [3.778, 4.012, 23.806], [6.233, 3.804, 16.742], [7.277, 5.444, 22.278], [3.778, 0.194, 22.284], [0.799, 3.061, 18.927], [7.252, 0.425, 20.176], [8.441, 2.089, 17.466], [3.704, 5.869, 20.084], [3.742, 0.326, 20.134], [2.03, 9.573, 21.986], [9.029, 8.111, 23.375], [10.566, 7.945, 19.49], [3.777, 6.819, 23.75], [0.278, 1.57, 23.75], [5.525, 4.326, 21.984], [5.316, 8.496, 19.389], [7.278, 9.26, 23.804], [7.314, 2.91, 19.669], [5.727, 4.517, 13.89], [0.344, 5.539, 20.22], [8.108, 7.588, 18.347], [5.553, 6.443, 17.604], [9.938, 1.234, 14.279], [0.43, 4.412, 17.863], [3.594, 9.829, 16.336], [1.673, 3.722, 14.497], [5.521, 9.425, 14.383], [2.865, 2.387, 12.298], [4.399, 6.049, 12.524], [6.291, 1.052, 15.386], [4.486, 2.201, 16.32], [3.881, 2.837, 19.345], [6.461, 8.916, 16.6], [1.982, 1.318, 15.38], [9.12, 10.337, 18.286], [2.384, 7.138, 15.756], [10.536, 3.924, 16.243], [7.044, 7.336, 17.01], [1.937, 6.152, 13.24]]}, "run_times": ["melt and quench of 2 cells with the learned potential PET-MAD, 64 runs (162 atoms): 2,434 to 6,188 s each on 4 vCPUs (AMD EPYC, Intel Xeon).", "r²SCAN relaxation, 128 runs (162 atoms): 106 to 1,242 s each on 16 vCPUs (AMD EPYC, Intel Xeon).", "HSE06 single point, 4 runs (162 atoms): 413 to 866 s each on 16 vCPUs (AMD EPYC, Intel Xeon)."]}